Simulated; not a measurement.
{"formula": "Ba2TcO4", "space_group": "I4/mmm", "property": "magnetic ground state among collinear orders", "method": {"name": "r²SCAN", "program": "our DFT code", "known_error": "On insulators without a U in our tests, it told rightly whether a magnet has a net moment or is an antiferromagnet in 124 of 135, missed measured ordered moments by 0.4 μB on average, and gave an order to 9 of 22 that really have none. Its competing phases and elements may have used any of our builds. Put on one zero, their energies agreed within 0.13 meV per atom in nine of ten, but about one magnetic run in fifty ended in another state."}, "notes": ["The moments are spins alone, and a site's is that within a sphere whose radius is about 0.4 of its atom's shortest bond. That holds only a third to three quarters of a 4d or 5d ion's spin.", "A label such as O2 counts that element's sites, in the structure's order."], "caution": "Some of these results are doubtful; see the notes after them.", "structure": {"cell": {"a": 4.025, "c": 13.412}, "sites": [["Ba", "4e", 0, 0, 0.3543], ["Tc", "2a", 0, 0, 0], ["O", "4c", 0, 0.5, 0], ["O", "4e", 0, 0, 0.1531]], "relaxed_in": "r²SCAN", "starting_structure": "a calculated one from the Open Quantum Materials Database"}, "values": {"magnetic_order": "antiferromagnetic", "kind_of_order_is_decided_in_this_method": true, "net_moment_μB_per_formula_unit": 0.0, "site_moments_μB": {"Tc": [1.54, -1.54], "O2": [0.07, -0.07]}, "list_of_orders": [{"order": "the ground state's order (spins opposed in all of the Tc–Tc pairs at 4.06 Å and half at 7.25 Å)", "energy_meV_per_magnetic_atom": -254}, {"order": "spins opposed in half of the Tc–Tc pairs at 4.06 Å and half at 7.25 Å", "energy_meV_per_magnetic_atom": -135}, {"order": "spins opposed in none of the Tc–Tc pairs at 4.06 Å and all at 7.25 Å", "energy_meV_per_magnetic_atom": -1.2}, {"order": "parallel spins", "energy_meV_per_magnetic_atom": 0}]}, "ground_state": {"method": "r²SCAN", "program": "our DFT code", "energy_above_hull_meV_per_atom": 0}, "repeats": [{"of": "relaxation and ground state", "report": ["VASP relaxed Ba₂TcO₄ again in r²SCAN, from our DFT code's structure but with its own starting spins, with VASP's own PAW files and energies of the elements. Our DFT code's values are in brackets.", "It has space group I4/mmm, with a = 4.025 Å (4.025 Å), c = 13.415 Å (13.412 Å).", "Formation energy: −2.582 eV per atom (−2.573).", "Volume: 15.52 Å³ per atom (15.52).", "Gap: 1.63 eV (1.63).", "Net moment: 0.00 μB per formula unit (0.00).", "Largest site moment: 1.54 μB (1.54).", "Magnetism: antiferromagnetic, with no net moment. Spins are opposed in all of the Tc–Tc pairs at 4.02 Å and in none at 5.69 Å. The spins form alternating (110) layers, 2.8 Å apart. The pairs that O bridges at over 140° are Tc–O–Tc at 4.02 Å (180°), all opposed. The moments within atomic spheres, whose radii are about 0.4 of each atom's shortest bond and so grow with it, are Tc ±1.54, O2 ±0.07 μB.", "This is the lowest state found from five collinear starts. On the structure relaxed from parallel spins, rougher runs with fewer k-points give the states these energies in meV per Tc, by the share of Tc–Tc pairs that are opposed: this order (all at 4.06 Å and half at 7.25 Å), −256; half at 4.06 Å and half at 7.25 Å, −135; parallel, 0; none at 4.06 Å and all at 7.25 Å, +0.1. With each relaxed and with the full k-points, this state lies 270 meV per Tc below parallel spins. The list leaves out the state without moments, which lies at +603. In the list, the states at 0 and +0.1 are metals."], "run_times": {"this_calculation": ["VASP, r²SCAN single point, 8 runs: from 48 s (7 atoms, 243 k-points, light settings) to 8.1 min (14 atoms, 128 k-points, spin-polarised, light settings) on 4 vCPUs (AMD EPYC), summing to 27 min.", "VASP, r²SCAN single point, 2 runs (14 atoms, spin-polarised): 3.9 min (144 k-points, light settings) and 5.1 min (120 k-points) on 16 vCPUs (AMD EPYC).", "The learned potential PET-OMat, finite-difference Hessian to precondition DFT's relaxation, 2 runs: 8 s (7 atoms) and 8 s (14 atoms) on 4 vCPUs (AMD EPYC).", "VASP, r²SCAN relaxation, 2 runs (spin-polarised, 4 steps): 2.7 min (7 atoms, 243 k-points) and 7.9 min (14 atoms, 36 k-points) on 16 vCPUs (AMD EPYC).", "VASP, r²SCAN single point with band energies (14 atoms, 120 k-points, bands at 73 k-points, spin-polarised): 12 min on 16 vCPUs (AMD EPYC).", "Together these used 10 vCPU-hours."]}}], "notes_on_the_results": {"notes": ["By their coarse meshes of k-points, the list's energies can be several meV off.", "Spins are opposed in all of the Tc–Tc pairs at 4.02 Å and in none at 5.69 Å. The spins form alternating (110) layers, 2.8 Å apart. The pairs that O bridges at over 140° are Tc–O–Tc at 4.02 Å (180°), all opposed.", "This is the lowest state found from five collinear starts. The list's distances and energies, per Tc, are from rougher runs with fewer k-points, on the structure relaxed from parallel spins. With the two compared states relaxed and with the full k-points, this state lies 271 meV per Tc below parallel spins. The list leaves out the state without moments, which lies at +604. In the list, the states at −1.2 and 0 are metals.", "Without a U, the gap in r²SCAN of a compound with moments on an open d shell can be several times too narrow."]}}